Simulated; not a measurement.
{"formula": "Ag2InSnTe4", "space_group": "I-42m", "property": "optical response and colour of a metal", "method": {"name": "r²SCAN+rVV10", "program": "dft", "known_error": "In our tests on 21 metals, its reflectance near 633 nm missed the measured one by 4 percentage points in the median, but by 19 to 28 in copper, TiN and AuAl₂, and in an earlier test by 38 in VN."}, "notes": ["The spectrum is that of independent particles, without local fields or spin–orbit coupling. The free electrons' damping isn't calculated, but taken as 0.1 eV. The transitions between bands are smeared by 0.1 eV, and their lifetimes, which would smooth peaks and dips, are left out.", "A reflectance is a flat surface's at normal incidence, and the colour is that of its mirror reflection in daylight. They and ε are means over polarisations. The film is free-standing and has that mean ε, and the sunlight is AM1.5G. The sphere is far smaller than the wavelength, and a value for a range is a mean over photon energy.", "r²SCAN+rVV10 puts the filled d bands of Ag too high, so any transitions from them begin too low, in a true metal by some tenths of an eV.", "The lowest plasmon is taken as the first energy at which ε₁ rises through zero with an ε₂ under 2, or under 5 if that zero is sharp. The strongest peak of energy loss can lie far higher."], "structure": {"cell": {"a": 6.576, "c": 12.751}, "sites": [["Ag", "4d", 0, 0.5, 0.25], ["In", "2a", 0, 0, 0], ["Sn", "2b", 0, 0, 0.5], ["Te", "8i", 0.2428, 0.2428, 0.1318]], "relaxed_in": "r²SCAN+rVV10", "starting_structure": "a calculated one from the Alexandria database"}, "values": {"unscreened_plasma_energy_of_free_electrons_eV": 2.04, "least_unscreened_plasma_energy_over_polarisations_eV": 1.1, "polarisation_of_plasmon_and_onset": "across c", "lowest_plasmon_eV": 0.65, "interband_onset_eV": 0.82, "width_of_clear_window_above_plasmon_eV": 0.17, "reflectance_percent": {"450 nm": 29, "550 nm": 27, "633 nm": 26, "650 nm": 25}, "permittivity_at_633_nm": {"ε1": 8.0, "ε2": 3.5}, "interband_ε2": {"0.5 eV": 0.0, "0.75 eV": 0.23, "1 eV": 12, "1.25 eV": 6.3, "1.5 eV": 4.5, "2 eV": 3.6, "3 eV": 6.3, "5 eV": 9.7}, "colour_CIELAB": {"L*": 59, "a*": -1, "b*": -3, "C*": 3}, "sunlight_absorbed_by_an_opaque_piece_percent": 71, "daylight_through_a_10_nm_film_percent": 59, "width_of_hyperbolic_range_eV": 0.26, "absorption_of_a_small_sphere_in_water_um2_per_um3": {"400 to 700 nm": 6.9, "700 to 1350 nm": 6.5}, "mean_interband_ε2_from_800_to_2500_nm": 4.8}, "ground_state": {"method": "r²SCAN+rVV10", "program": "dft", "energy_above_hull_meV_per_atom": 88, "magnetic_order": "none"}, "notes_on_the_results": {"notes": ["The free electrons' plasma energy is 2.04 eV (2.4 across c and 1.1 along c). The plasmon is given for light polarised across c, where the crystal conducts best. With the transitions between bands, the lowest plasmon lies at 0.65 eV, where that polarisation's ε₁ rises through zero and ε₂, with the free electrons' part, is 2.0. With such a loss a zero counts only if its width is under a fifth of its energy, and this one's width is 0.08 eV, which depends on the assumed damping. By axis, the lowest plasmons are: 0.65 eV across c and none under 8 eV (a zero at 0.29 eV is too damped) along c.", "Up to 8 eV, the mean ε₂ of the transitions between bands has local peaks of 12 at 1.0 eV and 13 at 3.8 eV. For light polarised across c, the ε₂ of the transitions between bands first reaches 1 at 0.82 eV. It stays under 1 from the plasmon up to 0.82 eV, which is a clear window of 0.17 eV.", "Between 0.5 and 5 eV, a small sphere of it in water absorbs with its most prominent peak at 0.59 eV, where its cross-section for each volume is 16 μm² per μm³ and ε is −3.3 + 2.7i for the polarisation that absorbs most. By 5 eV that cross-section has risen further, to 48. The sphere's plasmon needs ε₁ near −3.5 and a small ε₂.", "From 0.34 eV to 0.60 eV the crystal is hyperbolic: ε₁ is negative for one polarisation and positive for another, and in both larger in size than ε₂. The loss matters least at 0.39 eV, where ε is −23 + 8.9i across c and 5.3 + 1.9i along c. Its lower end is set by the positive ε₁, and just beyond it ε is 2.4 + 3.1i along c. Its upper end is set by the negative ε₁, and just beyond it ε is −2.2 + 2.4i across c."]}, "run_times": {"this_property": ["r²SCAN+rVV10 single point with independent-particle optics (8 atoms, 245 k-points, 139 bands, k·p interpolation between the k-points): 89 s on 4 vCPUs (AMD EPYC)."]}}